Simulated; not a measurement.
{"property": "how strain changes a hop's barrier", "host": "wurtzite BeO", "formula": "BeO", "defect": "Ca on a site of Be paired with a vacancy of Be", "symbol": "Ca_Be–v_Be", "method": "Plane-wave PAW DFT, in a supercell of 224 sites with one k-point away from Γ, Gaussian smearing of 0.01 eV and no symmetry, at 0 K and without vibrations, dispersion or spin–orbit coupling. The starts are the lowest form and the highest saddle of the lowest path for long-range travel that a search with elastic bands had found in r²SCAN, without strain and with an older build. That path keeps the vacancy within 3.8 Å of the guest. r²SCAN relaxed the atoms to 0.005 eV/Å without strain, and to 0.01 at each strain of the series. The saddle, to twice those forces, came from a minimum-mode search that tested its curvature and order once but not its ends, and was mostly followed by relaxations across that mode and our own Newton steps along it. HSE06 and PBEsol each moved the atoms again, without strain. Each method has its own lattice and elastic constants, and its cutoff's middle is 570 eV in r²SCAN, 510 eV in HSE06 and 510 eV in PBEsol. Each relaxed cell was searched for lower electronic states. A strained one starts from the unstrained structure and magnetic order, so another form may come lower under strain. Dipoles come from the stress less the perfect supercell's, averaged over the defect's own symmetry. Charged formation energies have Kumagai and Oba's correction, with r²SCAN's static permittivity and its slope in the strain. Their dipoles take the band edge's own slope, in place of the program's estimated offset. A barrier is a plain difference of energies.", "known_error": "This kind missed its check against measurements. The main methods missed five measured migration volumes, all small, by 93% of their mean size on average. Only one was in a host with a gap, germanium, where r²SCAN has the right sign but over twice the size. No saddle's anisotropy was checked. A migration volume can depend on the supercell's size, mostly in oxides and Ge. In r²SCAN a larger supercell changed 13 of 77 migration volumes by over 10% and 0.5 Å³, with a median of 19% among those. Ten of them were among the 32 in oxides, and two among the five in Ge.", "definitions": "Strain and stress are positive in tension. The conventional cell's a lies along x and its b in the plane of x and y, and tensors are listed as xx, yy, zz, yz, xz and xy. The elastic dipole is minus the formation energy's slope in the strain, with the atoms' chemical potentials fixed. The relaxation volume is that energy's slope in the pressure, where 1 Å³ is 6.24 meV/GPa. It's the crystal's change of volume at a fixed number of sites. An atom's listed neighbours are only its nearest, and may leave out bonds that are over about a tenth longer. So these volumes and the series leave out the new site that a vacancy's atom may take elsewhere, which its formation volume and enthalpy would include. A charged defect's values depend on where its electrons go, and have the Fermi level tied to the valence band's top unless they name the conduction band. Where a strain splits either edge, dipoles and slopes take its mean. The barrier is the saddle's energy over the lowest form's, which needn't lie beside it, and leaves out the defect's formation. The migration dipole is the saddle's less the mean over the lowest form's orientations, and a positive migration volume means that pressure raises the barrier. Under biaxial strain the crystal is a film on the named plane with a free face, and under uniaxial stress a bar along the named direction with free sides, both by linear elasticity. Slopes are for the printed orientation under each equivalent plane or direction. The series takes at each sign the one that lowers the energy most, as if the defect could turn, and does so for the form and the saddle separately, so it gives the easiest copy of this hop, which needn't be enough for long-range travel. The barrier's slopes hold only while a strain splits the lowest form's orientations by less than kT.", "notes": ["Another saddle on the path lay within 0.15 eV of this one, and could become the highest under strain.", "Another form lay within 0.15 eV of the lowest, and could fall below it under strain.", "This charge needn't be the stable one at a given Fermi level.", "Without strain, one such path runs only within one plane, or any equivalent one, and the search found none as low that spreads further."], "host_crystal": {"space_group": "P6_3mc", "a_b_c_Å": {"r²SCAN": [2.691, 2.691, 4.371], "HSE06": [2.684, 2.684, 4.357], "PBEsol": [2.692, 2.692, 4.371]}, "volume_per_atom_Å3": {"r²SCAN": 6.85, "HSE06": 6.8, "PBEsol": 6.86}, "bulk_modulus_GPa": {"r²SCAN": 225, "HSE06": 228, "PBEsol": 217}, "elastic_constants_in_r²SCAN_GPa": {"C11": 462, "C12": 125, "C13": 87, "C33": 501, "C44": 149, "C66": 168}, "band_gap_eV": {"r²SCAN": 8.56, "HSE06": 9.65, "PBEsol": 7.52}, "gap_under_pressure_meV_per_GPa": {"r²SCAN": 49.3, "HSE06": 50.0, "PBEsol": 48.1}}, "lowest_form": {"charge": -2, "net_spin_μB": 0, "structure_in_r²SCAN": {"point_group_within_0.1_Å": "m", "in_words": "One Ca has 2 O at 2.00 to 2.03 Å, 2 O at 2.19 to 2.20 Å and 6 Be at 2.59 to 2.81 Å, and lies 0.56 Å from a site of Be, which in the perfect crystal has 4 neighbours at a mean 1.65 Å. A site of Be, which in the perfect crystal has 4 neighbours at a mean 1.65 Å, is empty, with 4 O at 1.80 to 1.89 Å from its middle. The host's other largest moves are O by 0.72 Å, O by 0.53 Å and Be by 0.51 Å.", "nearest_atoms_Å": ["Ca -0.51 0.29 -0.88", "O 1.95 0.56 0.22", "O 0.50 -1.97 0.22", "O 0.51 -0.30 2.72", "O -1.12 0.65 0.98", "O 0.94 -0.54 -2.04", "O -2.34 -0.39 -1.88", "O -0.83 2.22 -1.89", "Be -0.82 0.47 2.56", "Be 2.04 0.44 -1.35", "Be 0.64 -1.98 -1.35", "Be -2.34 -0.30 1.04", "Be -0.91 2.17 1.04", "Be -2.23 -1.88 -1.33", "Be 0.51 2.87 -1.32"]}, "Bader_charges_and_volumes_in_r²SCAN": "Ca +1.52 e and 10.1 Å³; the perfect host's Be +1.76 e and 1.4 Å³; the perfect host's O -1.76 e and 12.3 Å³", "elastic_dipole_eV": {"r²SCAN": [32.0, 30.9, 20.2, 4.4, -7.6, -0.9], "HSE06": [32.6, 31.6, 21.3, 4.4, -7.6, -0.8], "PBEsol": [30.6, 29.7, 17.4, 4.1, -7.0, -0.7]}, "relaxation_volume_Å3": {"r²SCAN": 19.7, "HSE06": 20.1, "PBEsol": 19.1}, "relaxation_volume_with_the_Fermi_level_at_the_conduction_band_Å3": {"r²SCAN": 3.9, "HSE06": 4.0, "PBEsol": 3.7}}, "saddle": {"charge": -2, "net_spin_μB": 0, "structure_in_r²SCAN": {"point_group_within_0.1_Å": "m", "in_words": "One Ca has 4 O at 1.95 to 2.12 Å and 5 Be at 2.69 to 2.81 Å, and lies 0.27 Å from a site of Be, which in the perfect crystal has 4 neighbours at a mean 1.65 Å. One Be lies between the sites, with 1 O at 1.41 Å, 2 O at 1.72 Å and 1 Be at 1.94 Å. A site of Be, which in the perfect crystal has 4 neighbours at a mean 1.65 Å, is empty, with 4 O at 1.68 to 1.83 Å from its middle. A second has the same distances. The host's other largest moves are O by 0.56 Å, O by 0.44 Å, O by 0.32 Å and O by 0.32 Å.", "nearest_atoms_Å": ["Ca -1.49 0.86 0.03", "Be 0.90 -0.52 -0.01", "O -0.03 0.01 -0.94", "O 2.44 0.03 -0.53", "O 1.20 -2.13 -0.53", "O 0.94 0.92 1.74", "O -0.33 -1.28 1.75", "O 0.93 2.72 -0.61", "O -1.89 -2.17 -0.61", "Be 2.58 -1.49 -0.01", "O -1.74 0.99 2.08", "O -1.73 2.85 -0.66", "O -3.33 0.08 -0.65", "Be -0.34 0.19 2.37", "Be -0.29 0.17 -2.37", "Be -0.35 3.42 -0.06", "Be -3.13 -1.41 -0.06"]}, "Bader_charges_and_volumes_in_r²SCAN": "Ca +1.49 e and 10.3 Å³; Be +1.76 e and 1.5 Å³", "elastic_dipole_eV": {"r²SCAN": [35.3, 28.8, 26.7, -0.2, 0.3, -5.6], "HSE06": [36.0, 29.7, 27.9, -0.2, 0.3, -5.5], "PBEsol": [33.4, 27.5, 21.5, -0.5, 0.9, -5.1]}, "relaxation_volume_Å3": {"r²SCAN": 21.6, "HSE06": 21.9, "PBEsol": 20.2}, "relaxation_volume_with_the_Fermi_level_at_the_conduction_band_Å3": {"r²SCAN": 5.8, "HSE06": 5.9, "PBEsol": 4.8}}, "hop": {"largest_moves_between_its_ends": "Be by (1.5, 2.6, 0.0) Å, Ca by (-0.9, -1.6, 0.0) Å and O by (0.5, 0.8, 0.0) Å", "barrier_eV": {"r²SCAN": 2.2, "HSE06": 2.2, "PBEsol": 2.04}, "migration_dipole_eV": {"r²SCAN": [3.8, -2.6, 6.4, -0.2, 0.3, -5.6], "HSE06": [3.8, -2.5, 6.6, -0.2, 0.3, -5.5], "PBEsol": [3.2, -2.7, 4.1, -0.5, 0.9, -5.1]}, "migration_volume_Å3": {"r²SCAN": 1.8, "HSE06": 1.9, "PBEsol": 1.1}, "slopes_of_the_barrier": {"meV_per_%_of_biaxial_strain": {"(0 0 1)": {"r²SCAN": 10, "HSE06": 10, "PBEsol": 11}}, "meV_per_%_of_strain_under_uniaxial_stress": {"[1 0 0], [0 1 0]": {"r²SCAN": -36, "HSE06": -36, "PBEsol": -33}, "[1 1 0]": {"r²SCAN": 85, "HSE06": 84, "PBEsol": 78}}}, "classical_rates_with_an_assumed_prefactor_of_1e13_per_s": {"at_400_°C": {"log10_of_hops_per_s": {"r²SCAN": -3.5, "HSE06": -3.5, "PBEsol": -2.2}, "factor_at_1_GPa_of_pressure": {"r²SCAN": 0.82, "HSE06": 0.82, "PBEsol": 0.89}, "range_of_the_methods_in_decades": 1.3}}}, "agreement_of_the_methods": "Each of the defect's volumes and slopes has 3 methods. Of the 8 that aren't close to zero, they agree on every sign, and their range is a median 8% of the largest size.", "series_in_r²SCAN": {"hydrostatic_pressure": {"volume_change_%": [-1.5, 0.0, 1.5], "pressure_GPa": [3.47, 0.0, -3.27], "lowest_form": {"mean_distance_from_Ca_to_its_4_nearest_O_Å": [2.1, 2.106, 2.111], "mean_distance_from_an_empty_site_of_Be_to_its_neighbours_Å": [1.817, 1.832, 1.847]}, "saddle": {"mean_distance_from_Ca_to_its_4_nearest_O_Å": [2.053, 2.062, 2.07], "mean_distance_from_an_empty_site_of_Be_to_its_neighbours_less_any_that_has_left_its_site_Å": [1.752, 1.773, 1.794]}, "barrier_eV": [2.237, 2.205, 2.162]}, "biaxial_strain_on_(0 0 1)": {"strain_%": [-2.0, -1.0, 0.0, 1.0, 2.0], "stress_GPa": [-12.19, -5.82, 0.0, 5.32, 10.16], "volume_change_per_unit_strain": 1.65, "lowest_form": {"mean_distance_from_Ca_to_its_4_nearest_O_Å": [2.096, 2.101, 2.106, 2.108, 2.112], "mean_distance_from_an_empty_site_of_Be_to_its_neighbours_Å": [1.794, 1.813, 1.832, 1.851, 1.873]}, "saddle": {"mean_distance_from_Ca_to_its_4_nearest_O_Å": [2.049, 2.055, 2.062, 2.069, 2.078], "mean_distance_from_an_empty_site_of_Be_to_its_neighbours_less_any_that_has_left_its_site_Å": [1.747, 1.76, 1.773, 1.787, 1.803]}, "barrier_eV": [2.17, 2.192, 2.205, 2.214, 2.225]}, "uniaxial_stress_along_[1 0 0]_unless_another_is_named": {"strain_%": [-1.0, 0.0, 1.0], "stress_GPa": [-4.33, 0.0, 4.08], "volume_change_per_unit_strain": 0.62, "lowest_form": {"direction": ["[1 1 0]", null, "[1 0 0]"], "mean_distance_from_Ca_to_its_4_nearest_O_Å": [2.105, 2.106, 2.107], "mean_distance_from_an_empty_site_of_Be_to_its_neighbours_Å": [1.824, 1.832, 1.839]}, "saddle": {"direction": ["[1 1 0]", null, "[1 0 0]"], "mean_distance_from_Ca_to_its_4_nearest_O_Å": [2.061, 2.062, 2.067], "mean_distance_from_an_empty_site_of_Be_to_its_neighbours_less_any_that_has_left_its_site_Å": [1.768, 1.773, 1.775]}, "barrier_eV": [2.131, 2.205, 2.17]}}, "run_times": ["r²SCAN relaxation and search for lower states of the perfect supercell, in the DFT code (224 atoms): 176 s on 8 vCPUs (AMD EPYC).", "r²SCAN relaxation and search for lower states, in the DFT code (223 atoms): 196 s on 8 vCPUs (AMD EPYC 9755).", "r²SCAN relaxations and searches for lower states under strain of the perfect supercell, in the DFT code, 4 runs (224 atoms): 253 to 613 s each on 8 vCPUs (AMD EPYC).", "r²SCAN relaxations and searches for lower states under strain, in the DFT code (223 atoms): 1,003 s on 8 vCPUs (AMD EPYC 9755).", "r²SCAN saddle search and search for lower states, in the DFT code (223 atoms): 736 s on 8 vCPUs (AMD EPYC 9755).", "r²SCAN saddle searches and searches for lower states under strain, in the DFT code (223 atoms): 1,590 s on 8 vCPUs (AMD EPYC 9755).", "HSE06 relaxation and search for lower states of the perfect supercell, in the DFT code (224 atoms): 24 s on one H200.", "HSE06 relaxation and search for lower states, in the DFT code (223 atoms): 27 s on one H100.", "HSE06 saddle search and search for lower states, in the DFT code (223 atoms): 36 s on one H100.", "PBEsol relaxation and search for lower states of the perfect supercell, in the DFT code (224 atoms): 72 s on 8 vCPUs (AMD EPYC).", "PBEsol relaxation and search for lower states, in the DFT code (223 atoms): 99 s on 8 vCPUs (AMD EPYC 9755).", "PBEsol saddle search and search for lower states, in the DFT code (223 atoms): 105 s on 8 vCPUs (AMD EPYC 9755)."]}